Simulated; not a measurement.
{"formula": "La3YAl2", "space_group": "Pmc2_1", "property": "relaxed structure and formation energy", "method": {"name": "r²SCAN", "program": "dft", "known_error": "On alloys and other crystals with few anions or none in our tests, it missed measured formation enthalpies by 0.05 eV per atom and volumes by 1.5% on average. Its competing phases and elements may have used any of our builds. Put on one zero, their energies agreed within 0.13 meV per atom in nine of ten, but about one magnetic run in fifty ended in another state."}, "notes": ["A learned potential took the relaxation's first steps, and DFT finished it. No distortion of lower symmetry was looked for, except any that an order of spins or orbitals brings, so the crystal may be unstable against one.", "The hull is built from a list of measured and predicted phases of these elements, in the same method. Most of those were relaxed by a learned potential and then loosely by DFT, which in a few left the potential's cell as it was.", "In our tests the cohesive energies of 22 transition metals missed by 0.4 eV per atom on average, and a compound carries its elements' errors in proportion.", "The states at the Fermi level are averaged over about 0.1 eV.", "A label such as La1 counts that element's sites, in the structure's order.", "The formation energy is relative to double hcp La, hcp Y (ferromagnetic in r²SCAN, unlike the real metal; the moments lower that metal by about 40 meV per Y atom) and fcc Al.", "Our list of phases has no other structure of this formula, so none was compared."], "structure": {"cell": {"a": 5.294, "b": 9.922, "c": 6.835}, "sites": [["La", "2a", 0, 0.0505, 0], ["La", "2a", 0, 0.3308, 0.328], ["La", "2b", 0.5, 0.1747, 0.7275], ["Y", "2b", 0.5, 0.4504, 0.0425], ["Al", "2a", 0, 0.3569, 0.8162], ["Al", "2b", 0.5, 0.1525, 0.2375]], "relaxed_in": "r²SCAN", "before_relaxation": {"source": "a calculated one from the Alexandria database", "space_group": "Pmc2_1", "cell": {"a": 5.283, "b": 9.929, "c": 6.793}, "sites": [["La", "2a", 0, 0.0481, 0], ["La", "2a", 0, 0.3294, 0.3402], ["La", "2b", 0.5, 0.1771, 0.7286], ["Y", "2b", 0.5, 0.4523, 0.0557], ["Al", "2a", 0, 0.3576, 0.8274], ["Al", "2b", 0.5, 0.1511, 0.2399]]}}, "values": {"formation_energy_eV_per_atom": -0.303, "energy_above_hull_meV_per_atom": 29, "cohesive_energy_eV_per_atom": 4.15, "band_gap_eV": 0.0, "states_at_fermi_level_per_eV_per_atom": 0.96, "unenhanced_sommerfeld_coefficient_mJ_per_K2_per_mol_of_atoms": 2.26, "density_g_per_cm3": 5.18, "volume_Å3_per_atom": 29.92, "magnetic_order": "none", "dimensions_of_bonding": 3, "is_polar": true, "nearest_neighbours_Å": {"La–Al": 3.1, "Y–Al": 3.2}, "neighbours": {"La1": "5 Al (2 at 3.27, 1 at 3.29 and 2 at 3.78 Å) and 8 La at 3.46 to 3.96 Å", "La2": "5 Al at 3.10 to 3.51 Å, 4 Y (2 at 3.50 and 2 at 3.72 Å) and 2 La at 3.57 and 3.96 Å", "La3": "5 Al at 3.25 to 3.49 Å, 4 La (2 at 3.46 and 2 at 3.80 Å) and 2 Y at 3.48 and 3.93 Å", "Y": "5 Al (2 at 3.20, 1 at 3.24 and 2 at 3.76 Å), 6 La at 3.48 to 3.93 Å and 2 Y at 3.56 Å", "Al1": "6 La at 3.10 to 3.51 Å and 4 Y (2 at 3.20 and 2 at 3.76 Å)", "Al2": "1 Y at 3.24 Å and 9 La at 3.24 to 3.78 Å"}, "lowest_mixture_of_other_formulas": [{"formula": "La3Al", "space_group": "P6_3/mmc", "share_of_atoms": 0.556, "formation_energy_eV_per_atom": -0.259, "structure_is_from": "the Materials Project"}, {"formula": "Y3Al2", "space_group": "I4/mcm", "share_of_atoms": 0.278, "formation_energy_eV_per_atom": -0.4, "structure_is_by_analogy": true}, {"formula": "LaAl", "space_group": "Cmcm", "share_of_atoms": 0.167, "formation_energy_eV_per_atom": -0.466, "structure_is_from": "the Materials Project"}], "energy_above_that_mixture_meV_per_atom": 29}, "notes_on_the_results": {"notes": ["No lower state came from starting with parallel or opposed spins."]}, "run_times": {"relaxation_and_ground_state": ["The learned potential PET-MAD, first guess at the structure, which DFT may not use (12 atoms): 12 s on 4 vCPUs (AMD EPYC).", "r²SCAN single point, 11 runs (12 atoms): from 21 s (96 k-points, light settings) to 67 s (96 k-points, spin-polarised, light settings) on 4 vCPUs (AMD EPYC), summing to 7.2 min.", "r²SCAN single point, 9 runs: from 19 s (12 atoms, 240 k-points) to 55 s (24 atoms, 48 k-points, spin-polarised, light settings) on 16 vCPUs (AMD EPYC), summing to 4.9 min.", "r²SCAN relaxation (12 atoms, 108 k-points, 7 steps): 27 s on 16 vCPUs (AMD EPYC).", "r²SCAN single point with band energies (12 atoms, 120 k-points, bands at 137 k-points): 20 s on 16 vCPUs (AMD EPYC).", "Together these used 2.0 vCPU-hours."]}}